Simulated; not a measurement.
{"formula": "Hg5TeS4", "space_group": "P3m1", "property": "electric field gradients and quadrupole couplings", "method": {"name": "r²SCAN+rVV10", "program": "dft", "known_error": "These runs use's own PAW data, which differ from the ground state's."}, "notes": ["The gradients are for atoms at rest. Vzz is the tensor's principal value of largest size. A coupling is the size of eQVzz/h, for the isotope's tabulated quadrupole moment Q (Stone, IAEA, INDC(NDS)-0833, 2021). A site's number counts its element's sites in the structure's order.", "Spin–orbit coupling is left out, which can move the gradients at and beside Hg and Te. In our tests it moved some heavy elements' by next to nothing, and Bi's in Bi₂Se₃ by over half."], "caution": "Some of these results are doubtful; see the notes after them.", "values": {"sites": {"Hg1": {"Vzz_1e21_V_per_m2": -2.43, "asymmetry": 0.0, "Vzz_axis": "along c (towards a neighbouring S)", "isotope": "201Hg", "quadrupole_coupling_size_MHz": 22.8, "highest_NQR_line_MHz": 11.4}, "Hg2": {"Vzz_1e21_V_per_m2": 0.05, "asymmetry": 0.0, "Vzz_axis": "along c (towards a neighbouring S)", "isotope": "201Hg", "quadrupole_coupling_size_MHz": 0.475, "highest_NQR_line_MHz": 0.238}, "Hg3": {"Vzz_1e21_V_per_m2": 1.78, "asymmetry": 0.0, "Vzz_axis": "along c (towards a neighbouring S)", "isotope": "201Hg", "quadrupole_coupling_size_MHz": 16.7, "highest_NQR_line_MHz": 8.33}, "Hg4": {"Vzz_1e21_V_per_m2": 7.66, "asymmetry": 0.0, "Vzz_axis": "along c (towards a neighbouring Te)", "isotope": "201Hg", "quadrupole_coupling_size_MHz": 71.7, "highest_NQR_line_MHz": 35.8}, "Hg5": {"Vzz_1e21_V_per_m2": 2.78, "asymmetry": 0.0, "Vzz_axis": "along c (towards a neighbouring Te)", "isotope": "201Hg", "quadrupole_coupling_size_MHz": 26.0, "highest_NQR_line_MHz": 13.0}, "Hg6": {"Vzz_1e21_V_per_m2": -1.13, "asymmetry": 0.0, "Vzz_axis": "along c (towards a neighbouring S)", "isotope": "201Hg", "quadrupole_coupling_size_MHz": 10.6, "highest_NQR_line_MHz": 5.31}, "Hg7": {"Vzz_1e21_V_per_m2": 0.97, "asymmetry": 0.0, "Vzz_axis": "along c (towards a neighbouring S)", "isotope": "201Hg", "quadrupole_coupling_size_MHz": 9.1, "highest_NQR_line_MHz": 4.55}, "Hg8": {"Vzz_1e21_V_per_m2": 2.5, "asymmetry": 0.0, "Vzz_axis": "along c (towards a neighbouring S)", "isotope": "201Hg", "quadrupole_coupling_size_MHz": 23.4, "highest_NQR_line_MHz": 11.7}, "Hg9": {"Vzz_1e21_V_per_m2": -7.08, "asymmetry": 0.0, "Vzz_axis": "along c (towards a neighbouring S)", "isotope": "201Hg", "quadrupole_coupling_size_MHz": 66.2, "highest_NQR_line_MHz": 33.1}, "Hg10": {"Vzz_1e21_V_per_m2": -6.96, "asymmetry": 0.0, "Vzz_axis": "along c (towards a neighbouring S)", "isotope": "201Hg", "quadrupole_coupling_size_MHz": 65.1, "highest_NQR_line_MHz": 32.5}, "Te1": {"Vzz_1e21_V_per_m2": 14.4, "asymmetry": 0.0}, "Te2": {"Vzz_1e21_V_per_m2": 20.3, "asymmetry": 0.0}, "S1": {"Vzz_1e21_V_per_m2": -0.5, "asymmetry": 0.0, "isotope": "33S", "quadrupole_coupling_size_MHz": 0.839, "highest_NQR_line_MHz": 0.419}, "S2": {"Vzz_1e21_V_per_m2": -1.19, "asymmetry": 0.0, "isotope": "33S", "quadrupole_coupling_size_MHz": 1.99, "highest_NQR_line_MHz": 0.995}, "S3": {"Vzz_1e21_V_per_m2": -1.66, "asymmetry": 0.0, "isotope": "33S", "quadrupole_coupling_size_MHz": 2.78, "highest_NQR_line_MHz": 1.39}, "S4": {"Vzz_1e21_V_per_m2": -0.86, "asymmetry": 0.0, "isotope": "33S", "quadrupole_coupling_size_MHz": 1.44, "highest_NQR_line_MHz": 0.72}, "S5": {"Vzz_1e21_V_per_m2": -1.46, "asymmetry": 0.0, "isotope": "33S", "quadrupole_coupling_size_MHz": 2.44, "highest_NQR_line_MHz": 1.22}, "S6": {"Vzz_1e21_V_per_m2": -1.72, "asymmetry": 0.0, "isotope": "33S", "quadrupole_coupling_size_MHz": 2.89, "highest_NQR_line_MHz": 1.44}, "S7": {"Vzz_1e21_V_per_m2": 0.09, "asymmetry": 0.0, "isotope": "33S", "quadrupole_coupling_size_MHz": 0.148, "highest_NQR_line_MHz": 0.074}, "S8": {"Vzz_1e21_V_per_m2": 0.16, "asymmetry": 0.0, "isotope": "33S", "quadrupole_coupling_size_MHz": 0.273, "highest_NQR_line_MHz": 0.136}}}, "structure": {"cell": {"a": 4.249, "c": 34.92}, "sites": [["Hg", "1a", 0, 0, 0], ["Hg", "1a", 0, 0, 0.1915], ["Hg", "1a", 0, 0, 0.3826], ["Hg", "1a", 0, 0, 0.5746], ["Hg", "1a", 0, 0, 0.7882], ["Hg", "1b", "1/3", "2/3", 0.0958], ["Hg", "1b", "1/3", "2/3", 0.2871], ["Hg", "1b", "1/3", "2/3", 0.4782], ["Hg", "1b", "1/3", "2/3", 0.6926], ["Hg", "1b", "1/3", "2/3", 0.9052], ["Te", "1a", 0, 0, 0.6558], ["Te", "1a", 0, 0, 0.8685], ["S", "1a", 0, 0, 0.0732], ["S", "1a", 0, 0, 0.2651], ["S", "1a", 0, 0, 0.4566], ["S", "1b", "1/3", "2/3", 0.1692], ["S", "1b", "1/3", "2/3", 0.3609], ["S", "1b", "1/3", "2/3", 0.5523], ["S", "1b", "1/3", "2/3", 0.7646], ["S", "1b", "1/3", "2/3", 0.9771]], "relaxed_in": "r²SCAN+rVV10", "starting_structure": "a calculated one from the Alexandria database"}, "ground_state": {"method": "r²SCAN+rVV10", "program": "dft", "energy_above_hull_meV_per_atom": 63, "magnetic_order": "none"}, "notes_on_the_results": {"notes": ["At Hg2, a coarser mesh of k-points changes the gradient by 24%.", "At Te1, Te2, S1, S2, S3, S4, S5, S6, S7 and S8, a coarser mesh of k-points may change the gradient by up to a quarter, or by 0.04 × 10²¹ V/m² where it is small.", "We haven't compared a gradient at Hg1, Hg2, Hg3, Hg4, Hg5, Hg6, Hg7, Hg8, Hg9 and Hg10 with measurement, so the known error doesn't cover it.", "The remaining notes are on the crystal's structure and ground state.", "The ground state's bands, in r²SCAN+rVV10, touch or overlap only slightly, and that functional can close a real gap."]}, "run_times": {"this_property": ["r²SCAN+rVV10 single point with electric field gradients (20 atoms, 441 k-points): 4.9 min on 4 vCPUs (Intel Xeon).", "r²SCAN+rVV10 single point with electric field gradients on a coarser k-mesh as a check (20 atoms, 225 k-points): 76 s on 4 vCPUs (Intel Xeon).", "Together these used 25 vCPU-minutes."]}}